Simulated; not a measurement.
{"formula": "Cs2MgCl4", "space_group": "Pnma", "property": "band gap under pressure", "method": {"name": "r²SCAN+rVV10, from cells of slightly less and more volume with the shape and atoms relaxed, at 0 K", "program": "dft", "known_error": "In our tests of r²SCAN on nine mostly stiff crystals without moments, the gap's dE/d ln V was on average 1.0 eV from the measured one and its dE/dP 7 meV per GPa, though a soft crystal's error per GPa can be many times that."}, "notes": ["The remaining notes are on the crystal's structure and ground state.", "A real form can lie above another if it is made at high pressure or temperature. DFT can also misrank two forms, as r²SCAN puts rutile above anatase, and hcp Co above bcc.", "The gap of a halide in r²SCAN+rVV10 is typically 25 to 35% too narrow, by our tests."], "caution": "The crystal's structure or ground state is in some doubt; see the notes after the results.", "structure": {"cell": {"a": 9.783, "b": 7.346, "c": 12.96}, "sites": [["Cs", "4c", 0.0234, 0.25, 0.1749], ["Cs", "4c", 0.3628, 0.25, 0.9046], ["Mg", "4c", 0.2673, 0.25, 0.5776], ["Cl", "4c", 0.0032, 0.25, 0.9015], ["Cl", "4c", 0.1881, 0.25, 0.4087], ["Cl", "8d", 0.1722, -0.0049, 0.6534]], "relaxed_in": "r²SCAN+rVV10", "starting_structure": "a measured one from the Crystallography Open Database"}, "values": {"gap_slope_with_pressure_meV_per_GPa": 123, "gap_slope_with_log_volume_eV": -1.78, "least_direct_gap_slope_with_log_volume_eV": -1.84, "hydrostatic_bulk_modulus_GPa": 14.5}, "ground_state": {"method": "r²SCAN+rVV10", "program": "dft", "energy_above_hull_meV_per_atom": 30, "band_gap_eV": 5.78, "magnetic_order": "none"}, "notes_on_the_results": {"notes": ["With 2% less and more volume (steps of 0.02 in ln V), and the shape and atoms relaxed, the pressure changes by +0.31 and −0.27 GPa, which is a bulk modulus of 14.5 GPa. Each 1% of volume changes a by 0.19%, b by 0.33% and c by 0.48%.", "The r²SCAN+rVV10 gap changes by +37 meV when squeezed and by −35 meV when stretched, so dE/d ln V is −1.78 eV and dE/dP is 123.4 meV per GPa.", "The least direct gap changes by +37 meV when squeezed and by −36 meV when stretched, so its dE/d ln V is −1.84 eV and its dE/dP is 127.1 meV per GPa.", "The remaining notes are on the crystal's structure and ground state.", "Another structure of this formula, one built by analogy with a form of Cs₂CaCl₄, in space group I4/mmm, lies 28 meV per atom below the crystal."]}, "run_times": {"this_property": ["r²SCAN+rVV10 relaxation in a fixed cell, 8 runs (28 atoms, 54 k-points): from 28 s (1 step) to 72 s (4 steps) on 16 vCPUs (Intel Xeon), summing to 6.5 min.", "r²SCAN+rVV10 single point with band energies, 3 runs (28 atoms, 12 k-points, bands at 21 k-points): 33 to 44 s each on 16 vCPUs (Intel Xeon), summing to 1.9 min.", "Together these used 2.2 vCPU-hours."]}}